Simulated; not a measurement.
{"formula": "Mg5InAl", "space_group": "P4/mmm", "property": "plasma frequency and Fermi velocity", "method": {"name": "r²SCAN", "program": "The DFT code and BoltzTraP2 26.3.1", "known_error": "In our tests on 28 metals, its plasma frequencies missed the measured ones by 13% in the median and were mostly too high, most of all in the magnets Fe and FeSn, at 1.7 and 2.6 times the measured."}, "notes": ["BoltzTraP2 interpolated the bands from 2025 irreducible k-points. The sums over the Fermi surface are at 300 K, without spin–orbit coupling. The plasma frequency is Drude's, unscreened. All electrons are taken to have one mean free path λ, which isn't calculated. Correlations that make electrons heavier are left out."], "structure": {"cell": {"a": 4.628, "c": 7.578}, "sites": [["Mg", "1a", 0, 0, 0], ["Mg", "4i", 0, 0.5, 0.2855], ["In", "1c", 0.5, 0.5, 0], ["Al", "1d", 0.5, 0.5, 0.5]], "relaxed_in": "r²SCAN", "starting_structure": "a calculated one from the Alexandria database"}, "values": {"plasma_frequency_eV": 6.22, "rms_fermi_velocity_1e5_m_per_s": 10.1, "resistivity_times_mean_free_path_1e-16_ohm_m2": 13.4, "lowest_plasma_frequency_eV": 6.06, "highest_plasma_frequency_eV": 6.53, "resistivity_times_mean_free_path_along_best_axis_1e-16_ohm_m2": 12.0, "resistivity_times_mean_free_path_along_worst_axis_1e-16_ohm_m2": 14.1}, "ground_state": {"method": "r²SCAN", "program": "dft", "energy_above_hull_meV_per_atom": 96, "magnetic_order": "none"}, "notes_on_the_results": {"notes": ["The plasma frequency is 6.06 eV in the ab plane and 6.53 along c, with a root mean square of 6.22. On their own k-mesh, these sums have 0.34 states per eV and atom at the Fermi level.", "The resistivity times λ is 14.1 × 10⁻¹⁶ Ω m² in the ab plane and 12.0 along c, with a harmonic mean of 13.4."]}, "run_times": {"this_property": ["r²SCAN single point with band energies, 2 runs (7 atoms, 294 k-points): 17 s (bands at 56 k-points) and 17 s (bands at 128 k-points) on 4 vCPUs (Intel Xeon).", "r²SCAN single point with band energies, 7 runs (7 atoms, 294 k-points): from 7 s (bands at 320 k-points) to 30 s (bands at 2,025 k-points) on 16 vCPUs (Intel Xeon), summing to 88 s.", "BoltzTraP2, band interpolation and Boltzmann transport, 5 runs (7 atoms, 6 bands): from 10 s (128 irreducible k-points) to 37 s (2,025 irreducible k-points) on 4 vCPUs (AMD EPYC), summing to 85 s.", "Together these used 31 vCPU-minutes."]}}